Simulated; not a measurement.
{"formula": "Zr2PdPtAl2", "space_group": "P-6m2", "property": "relaxed structure and formation energy", "method": {"name": "r²SCAN", "program": "dft", "known_error": "On alloys and other crystals with few anions or none in our tests, it missed measured formation enthalpies by 0.05 eV per atom and volumes by 1.5% on average. Its competing phases and elements may have used any of our builds. Put on one zero, their energies agreed within 0.13 meV per atom in nine of ten, but about one magnetic run in fifty ended in another state."}, "notes": ["A learned potential took the relaxation's first steps, and DFT finished it. No distortion of lower symmetry was looked for, except any that an order of spins or orbitals brings, so the crystal may be unstable against one.", "The values with spin–orbit coupling rest on a further run, with no atom moved. All the others leave it out.", "The hull is built from a list of measured and predicted phases of these elements, in the same method. Most of those were relaxed by a learned potential and then loosely by DFT, which in a few left the potential's cell as it was.", "In our tests the cohesive energies of 22 transition metals missed by 0.4 eV per atom on average, and a compound carries its elements' errors in proportion.", "The states at the Fermi level are averaged over about 0.1 eV.", "A label such as Al1 counts that element's sites, in the structure's order.", "The formation energy is relative to ω-Zr (lower in r²SCAN than its usual form), fcc Pd (ferromagnetic in r²SCAN, unlike the real metal; the moments lower that metal by about 10 meV per Pd atom), fcc Pt and fcc Al.", "Our list of phases has no other structure of this formula, so none was compared."], "caution": "Some of these results are doubtful; see the notes after them.", "values": {"formation_energy_eV_per_atom": -0.883, "energy_above_hull_meV_per_atom": 89, "cohesive_energy_eV_per_atom": 5.61, "band_gap_eV": 0.0, "states_at_fermi_level_per_eV_per_atom": 0.57, "unenhanced_sommerfeld_coefficient_mJ_per_K2_per_mol_of_atoms": 1.34, "density_g_per_cm3": 8.66, "volume_Å3_per_atom": 17.19, "magnetic_order": "none", "list_of_orders": [{"order": "parallel spins", "energy_meV_per_magnetic_atom": -2.4}, {"order": "no moments", "energy_meV_per_magnetic_atom": 0}], "formation_energy_with_spin_orbit_eV_per_atom": -0.881, "band_gap_with_spin_orbit_eV": 0.0, "states_at_fermi_level_with_spin_orbit_per_eV_per_atom": 0.57, "dimensions_of_bonding": 3, "is_polar": false, "nearest_neighbours_Å": {"Pd–Al": 2.62, "Pt–Al": 2.62, "Zr–Zr": 2.88}, "neighbours": {"Zr": "2 Zr at 2.88 and 2.91 Å, 3 Pt at 2.99 Å, 6 Al (3 at 2.99 and 3 at 3.00 Å) and 3 Pd at 3.00 Å", "Pd": "5 Al (3 at 2.62 and 2 at 2.89 Å) and 6 Zr at 3.00 Å", "Pt": "5 Al (3 at 2.62 and 2 at 2.89 Å) and 6 Zr at 2.99 Å", "Al1": "3 Pt at 2.62 Å, 2 Pd at 2.89 Å and 6 Zr at 2.99 Å", "Al2": "3 Pd at 2.62 Å, 2 Pt at 2.89 Å and 6 Zr at 3.00 Å"}, "shortest_distances_of_other_pairs_Å": {"Pd–Pt": 3.9, "Al–Al": 3.9}, "lowest_mixture_of_other_formulas": [{"formula": "Zr3PdPt2Al3", "space_group": "P-62m", "share_of_atoms": 0.75, "formation_energy_eV_per_atom": -1.028, "structure_is_from": "OQMD"}, {"formula": "ZrPdAl", "space_group": "P-62c", "share_of_atoms": 0.25, "formation_energy_eV_per_atom": -0.801, "structure_is_by_analogy": true}], "energy_above_that_mixture_meV_per_atom": 89}, "structure": {"cell": {"a": 4.538, "c": 5.784}, "sites": [["Zr", "2g", 0, 0, 0.2513], ["Pd", "1c", "1/3", "2/3", 0], ["Pt", "1f", "2/3", "1/3", 0.5], ["Al", "1d", "1/3", "2/3", 0.5], ["Al", "1e", "2/3", "1/3", 0]], "relaxed_in": "r²SCAN", "before_relaxation": {"source": "a calculated one from the Open Quantum Materials Database", "space_group": "P-6m2", "cell": {"a": 4.565, "c": 5.784}, "sites": [["Zr", "2g", 0, 0, 0.2509], ["Pd", "1c", "1/3", "2/3", 0], ["Pt", "1f", "2/3", "1/3", 0.5], ["Al", "1d", "1/3", "2/3", 0.5], ["Al", "1e", "2/3", "1/3", 0]]}}, "notes_on_the_results": {"notes": ["This is the lowest state found from eight collinear starts. The list's distances and energies, per Zr, are from rougher runs with fewer k-points, on the structure relaxed from parallel spins. With the two compared states relaxed and with the full k-points, the lowest of them loses its moments."]}, "run_times": {"relaxation_and_ground_state": ["The learned potential PET-MAD, first guess at the structure, which DFT may not use (6 atoms): 16 s on 4 vCPUs (AMD EPYC).", "r²SCAN single point, 15 runs: from 7 s (6 atoms, 384 k-points, light settings) to 71 s (12 atoms, 192 k-points, spin-polarised, light settings) on 4 vCPUs (AMD EPYC), summing to 6.0 min.", "r²SCAN relaxation (6 atoms, 567 k-points, 6 steps): 20 s on 4 vCPUs (AMD EPYC).", "r²SCAN single point with band energies (6 atoms, 567 k-points, bands at 201 k-points): 17 s on 4 vCPUs (AMD EPYC).", "r²SCAN single point with density of states (6 atoms, 245 k-points, 1,960-point k-mesh for the density of states): 13 s on 4 vCPUs (AMD EPYC).", "r²SCAN+SOC single point with density of states (6 atoms, 245 k-points, 1,960-point k-mesh for the density of states): 15 s on 16 vCPUs (AMD EPYC).", "Together these used 32 vCPU-minutes."]}}